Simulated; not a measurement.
{"formula": "Ga3AlSb4", "space_group": "P-43m", "property": "pair of antisites", "of": {"defect": "Al and Ga on each other's sites", "charge": 0}, "method": {"name": "r²SCAN+rVV10 supercell, relaxed in a fixed cell", "program": "dft", "known_error": "It wasn't checked against measurement; in seven tests a larger cell changed it by up to 0.34 eV, and may change it by more where the two atoms aren't neighbours or leave their sites."}, "notes": ["Two nearby atoms of unlike elements, from among Al, Ga and Sb, were exchanged in a supercell of 64 atoms that repeats every 12.2 Å, and all atoms were relaxed in the fixed cell.", "Only the neutral defect was calculated, though in a crystal with a gap a charged one may cost less.", "The values leave out spin–orbit coupling.", "The remaining notes are on the crystal's structure and ground state.", "Without spin–orbit coupling, a narrow gap in r²SCAN+rVV10 of a compound of Sb, Te, Hg or Tl can be too wide as well as too narrow.", "With spin–orbit coupling a gap in r²SCAN+rVV10 is usually too narrow, so it needn't be nearer the real one than the gap without."], "caution": "Some of these results are doubtful; see the notes after them.", "structure": {"cell": {"a": 6.119}, "sites": [["Ga", "3c", 0, 0.5, 0.5], ["Al", "1a", 0, 0, 0], ["Sb", "4e", 0.2507, 0.2507, 0.2507]], "relaxed_in": "r²SCAN+rVV10", "starting_structure": "an ordered model of a disordered alloy, made by putting other elements into a structure from the Materials Project or the Crystallography Open Database and relaxing it with the learned potential PET-OMat"}, "values": {"energy_to_exchange_two_nearby_atoms_eV": -0.01}, "ground_state": {"method": "r²SCAN+rVV10", "program": "dft", "energy_above_hull_meV_per_atom": 2, "magnetic_order": "none"}, "notes_on_the_results": {"notes": ["The cheapest pair is Al–Ga (4.33 Å), whose exchange takes −0.01 eV. Since that is below zero, the crystal is lower with some atoms exchanged than in this order.", "The mean distance to the atoms that were nearest to each site goes from 2.66 to 2.64 Å with Ga on Al's site (4 Sb) and from 2.65 to 2.66 Å with Al on Ga's site (4 Sb).", "The crystal's gap in r²SCAN+rVV10 is 0.72 eV, and the swap leaves no level deep in it, and no free electrons or holes.", "A learned potential (PET-OMat) gave DFT its first guess, and found no other low minimum by pushing the atoms around this pair, leaving aside any in which it goes back. Further pairs were relaxed only with that potential, which puts Ga–Sb (2.65 Å) and Al–Sb (2.66 Å) higher, though it can misrank them."]}, "run_times": {"this_property": ["The learned potential PET-OMat, relaxations of a supercell with an antisite pair (64 atoms, 3 defect positions): 23 s on 16 vCPUs (AMD EPYC).", "r²SCAN+rVV10 relaxation in a fixed cell, 2 runs (64 atoms, 2×2×2 k-mesh, 4 steps): 37 s each on 16 vCPUs (AMD EPYC).", "r²SCAN+rVV10 single point, 3 runs (64 atoms): from 53 s (2×2×2 k-mesh, spin-polarised) to 81 s (3×3×3 k-mesh) on 16 vCPUs (AMD EPYC), summing to 3.3 min.", "r²SCAN+rVV10 single point, 2 runs (8 atoms): 6 s (4×4×4 k-mesh) and 10 s (6×6×6 k-mesh) on 4 vCPUs (AMD EPYC).", "Together these used 80 vCPU-minutes.", "Its runs, timed or not, include those on the perfect crystal."]}}